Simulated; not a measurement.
{"formula": "PbInNpBr6", "space_group": "P-31c", "property": "Bader charges", "method": {"name": "r²SCAN+U (U = 1 eV on Np), with Bader's analysis of the density", "program": "our DFT code", "known_error": "In our tests on over 100 crystals, our DFT code's and VASP's mean charges of an element differed by 0.01 e in the median, and by about 0.3 e at most, in perchlorates, where our DFT code's match a calculation with all the electrons."}, "notes": ["A Bader charge is not an oxidation state: in a salt it's usually smaller, and in an alloy it also counts how the atoms share the space.", "Our own script averages the atoms' charges, and gives any maximum of the density on a bond between two like atoms of a non-metal or metalloid to those atoms.", "The values leave out spin–orbit coupling.", "The remaining notes are on the crystal's structure and ground state.", "The ground state's moments on neptunium are the spins alone, without the orbital moments that spin–orbit coupling brings. The real moments on neptunium, and their order, may be quite different, or they may vanish.", "With spin–orbit coupling a gap in r²SCAN+U is usually too narrow, so it needn't be nearer the real one than the gap without.", "r²SCAN+U can choose the wrong magnetic order, or give one to a crystal that really has none."], "caution": "The crystal's structure or ground state is in some doubt; see the notes after the results.", "values": {"mean_charges_e": {"Pb": 1.22, "In": 0.79, "Np": 2.0, "Br": -0.67}, "mean_basin_volumes_Å3": {"Pb": 25.7, "In": 33.6, "Np": 22.6, "Br": 43.5}}, "structure": {"cell": {"a": 7.745, "c": 13.684}, "sites": [["Pb", "2c", "1/3", "2/3", 0.25], ["In", "2b", 0, 0, 0], ["Np", "2d", "2/3", "1/3", 0.25], ["Br", "12i", 0.0111, 0.3653, 0.6303]], "relaxed_in": "r²SCAN+U (U = 1 eV on Np)", "starting_structure": "a calculated one from the Alexandria database"}, "ground_state": {"method": "r²SCAN+U", "program": "our DFT code", "energy_above_hull_meV_per_atom": 38, "magnetic_order": "ferromagnetic", "kind_of_order_is_decided_in_this_method": false}, "notes_on_the_results": {"notes": ["The basins leave out 4% of the cell, where the density is under 0.001 electrons per bohr³.", "The remaining notes are on the crystal's structure and ground state.", "The magnetic order is undecided, since the lowest states are too close to rank with confidence. The spins lie 7.7 Å or more apart and hardly couple, so they would be paramagnetic at all but the lowest temperatures.", "The gap depends on the order: in r²SCAN+U and on the same k-points, another state, with opposed spins and no net moment, has a gap that is 0.12 eV wider."]}, "run_times": {"this_property": ["Our DFT code, r²SCAN+U single point with Bader charges (18 atoms, 75 k-points, spin-polarised): 49 s on 16 vCPUs (Intel Xeon)."]}}